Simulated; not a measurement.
{"formula": "Sr2EuPaO6", "space_group": "C2/m", "property": "effective masses", "method": {"name": "r²SCAN without spin–orbit coupling or phonons, as the bare bands' conductivity masses, averaged over each edge's carriers at 300 K", "program": "The DFT code and BoltzTraP2 26.3.1"}, "notes": ["A carrier's mass is the harmonic mean over directions.", "The distance to the next band is the least at one k-point, among the states within 0.1 eV of the edge.", "A density-of-states mass is that of one band with both spins which would hold as many carriers.", "The moments are held in their order, which a real crystal may have lost at 300 K. Another order, even of nearly the same energy, can halve or double a heavy mass.", "In reality an actinide's 5f bands are much changed by spin–orbit coupling and by correlation, which are left out, so the figures for any edge that is made of them are only a rough guide.", "Coordinates of k are in the reciprocal axes of the conventional cell.", "The remaining notes are on the crystal's structure and ground state.", "Few compounds of Pa have been made, so a missing competing phase is likelier than usual.", "r²SCAN puts Eu's filled 4f levels too high, which narrows the gap of a compound of divalent Eu or closes it, and its volume can be 5% too small. It also binds trivalent Eu too weakly, by about 0.6 eV for each Eu atom beyond its usual error, in our test against measurement.", "Beside the open 4f shell of trivalent Ce, Eu or Yb, the gap in r²SCAN usually opens at the 4f levels, and was 4 to 8 times too narrow in our tests on five oxides.", "r²SCAN can choose the wrong magnetic order, or give one to a crystal that really has none."], "caution": "Some of these results are doubtful; see the notes after them.", "values": {"electron_mass_mₑ": 12, "electron_masses_by_direction_mₑ": {"at 14° from [10−1]": 8.0, "along b": 12, "at 21° from [101]": 27}, "electron_density_of_states_mass_mₑ": 12, "effective_density_of_conduction_states_at_300_K_per_cm3": 1.1e+21, "conduction_bottom_at": "zone-boundary point k = (0, 0, 0.5)", "distance_to_the_next_conduction_band_of_its_spin_eV": 2.51, "distance_to_the_conduction_bottom_of_the_other_spin_eV": 2.59, "hole_mass_mₑ": 2.5, "hole_masses_by_direction_mₑ": {"at 8° from [10−1]": 2.1, "along b": 2.2, "at 27° from [101]": 3.7}, "hole_density_of_states_mass_mₑ": 1.4, "effective_density_of_valence_states_at_300_K_per_cm3": 4.1e+19, "valence_top_at": "zone-boundary point k = (1, 0, 0)", "distance_to_the_next_valence_band_of_its_spin_eV": 0.24, "distance_to_the_valence_top_of_the_other_spin_eV": 0.75}, "structure": {"cell": {"a": 10.563, "b": 6.098, "c": 6.106, "beta": 125.11}, "sites": [["Sr", "4i", 0.249, 0, 0.725], ["Eu", "2a", 0, 0, 0], ["Pa", "2d", 0, 0.5, 0.5], ["O", "4i", 0.2623, 0, 0.1453], ["O", "8j", 0.0676, 0.2539, 0.3259]], "relaxed_in": "r²SCAN", "starting_structure": "a guess, made by putting other elements into a structure that a learned potential had relaxed, and scaling its cell"}, "ground_state": {"method": "r²SCAN", "program": "dft", "energy_above_hull_meV_per_atom": 11, "magnetic_order": "ferromagnetic", "kind_of_order_is_decided_in_this_method": false}, "notes_on_the_results": {"notes": ["HSE06 puts the conduction bottom at Γ, so the electrons' masses may differ from these.", "The gap of these bands, 0.48 eV, is well under HSE06's, 3.39, so their edges may be other states than the real ones, or have other shapes.", "The remaining notes are on the crystal's structure and ground state.", "Its Eu has a moment of about 6 μB, which marks it as trivalent, or nearly so. The real trivalent ion has no moment in its ground state, since its orbital moment, which is left out here, cancels its spin. r²SCAN also puts its one empty majority-spin 4f level at or just above the Fermi level, which closes any real gap or makes it far too narrow.", "The magnetic order is undecided, since the lowest states are too close to rank with confidence.", "The gap depends on the order: in r²SCAN and on the same k-points, another state, with opposed spins and no net moment, has a gap that is 0.10 eV wider."], "on_the_method": {"known_error": "We have no test on magnets or on bands as narrow as its electrons', whose masses depend strongly on the functional, and whose real carriers often hop as small polarons."}}, "run_times": {"this_property": ["r²SCAN single point with band energies, 6 runs (10 atoms, 6×6×6 k-mesh, spin-polarised): from 22 s (bands at 1 k-point) to 39 s (bands at 320 k-points) on 16 vCPUs (Intel Xeon), summing to 2.7 min.", "BoltzTraP2, band interpolation and Boltzmann transport (10 atoms, 4 bands, 377 irreducible k-points): 6 s on 4 vCPUs (AMD EPYC).", "Together these used 43 vCPU-minutes."]}}